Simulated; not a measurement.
{"material": "amorphous Sb₃₁Ge₁₇Te₅₂", "family": "selector and phase-change alloys", "design": {"base": "Te", "second": "Ge", "second_percent": 17, "third": "Sb", "third_percent": 31, "fourth": null, "fourth_percent": 0}, "nominal_atomic_percent": {"Ge": 17.0, "Sb": 31.0, "Te": 52.0}, "method": "One cell of this glass, which learned potentials quenched from the melt and DFT then relaxed. One cell's values scatter about the glass's. The melts were cooled under a load, which was chosen to bring six trial glasses near their measured densities. So fast a quench leaves more disorder than a real glass has, and the composition may really crystallise or unmix. VASP then calculated the cells in r²SCAN+rVV10 at one k-point, without spin. A cell counts as relaxed if no force is over 0.15 eV/Å. A learned potential proposes how the ions follow a strain or a field, and directions in which it slides are pinned. That can leave one cell's modulus a fifth too high. The moduli are Voigt's averages, an upper bound. Neighbours are counted within 0.4 Å of the sum of their covalent radii but not across four-membered rings, and their means are over the atoms. The mean bond length averages each kind of bond's median. The formation energy is from the elements' crystals and molecules, whose runs had their own cutoff and k-meshes, with no correction. The electrons' responses are plain r²SCAN's. The spectrum is of independent electrons on a finer mesh, with the empty bands raised by HSE06's shift. Tauc's line is fitted where α is 100,000 to 400,000 per cm. The index is at 1550 nm, from that spectrum alone. The index leaves out the defects' absorption, below the Tauc gap or under 0.25 eV in r²SCAN. A nearly gapless cell's index can be a fifth from the others'.", "check_against_measurements": {"summary": "Against measurements on chalcogenide films and glasses, this method's mean error, and its root-mean-square error in a change, were: density 3% low and 4% (32 cases, and 1 with no value); Young's modulus 14% low and 20% (32 cases); index 7% high and 11% (18 cases); dielectric constant κ 4% high and 24% (8 cases, and 2 with no value); Tauc gap 22% low and 29% (27 cases). Over amorphous materials of all sorts, they were 1% high and 2% for 50 bond lengths, and 1% high and 13% for 53 coordination numbers. Between like materials the Tauc gap did no better than predicting no change. There were too few cases to judge dielectric constant κ. No formation energy or thermal conductivity was compared.", "properties": {"density": {"bar": "met", "least_change_taken_as_resolved": "10%"}, "Young's modulus": {"bar": "missed, with an error in a change of 20%, against a bar of 13% and 44% for predicting no change", "least_change_taken_as_resolved": "22%"}, "refractive index": {"bar": "missed, with an error in a change of 11%, against a bar of 3.5% and 22% for predicting no change", "least_change_taken_as_resolved": "13%"}, "mean bond length": {"bar": "missed, with an error in a change of 2.7% among films, against a bar of 2% and 22% for predicting no change", "least_change_taken_as_resolved": "4%"}, "mean coordination number": {"bar": "missed, with an error in a change of 13% (15% among films), against a bar of 10% and 69% for predicting no change", "least_change_taken_as_resolved": "17%"}}, "failed": {"Tauc gap, between like materials": "an error in a change of 29%, against a bar of 9% and 24% for predicting no change"}}, "atoms_in_the_cell": {"Ge": 17, "Sb": 30, "Te": 51}, "density_g_per_cm3": 5.639, "youngs_modulus_gpa": 20.596, "mean_coordination": 2.776, "mean_bond_length_angstrom": 2.807, "formation_energy_ev_per_atom": 0.034, "bulk_modulus_gpa": 17.426, "shear_modulus_gpa": 7.903, "failures": [], "structure_from_the_learned_potential": {"cubic_cell_side_angstrom": 14.805, "positions_angstrom": {"Ge": [[4.754, 7.565, 2.83], [13.002, 7.839, 6.935], [6.975, 9.429, 9.941], [1.159, 8.382, 5.349], [11.908, 12.357, 2.352], [3.475, 2.073, 9.825], [2.947, 10.212, 11.949], [1.329, 9.648, 1.986], [6.931, 7.129, 4.039], [3.449, 9.103, 4.463], [14.577, 11.877, 5.473], [3.99, 4.042, 11.222], [7.959, 10.71, 1.969], [5.224, 12.836, 2.812], [0.826, 2.137, 12.16], [13.658, 0.179, 6.191], [12.006, 7.08, 10.806]], "Sb": [[10.26, 8.934, 4.666], [2.757, 5.949, 8.108], [1.113, 7.762, 9.679], [5.611, 2.942, 3.068], [10.05, 13.868, 13.717], [7.114, 13.036, 11.185], [1.589, 3.168, 0.81], [9.509, 4.185, 3.142], [8.527, 0.159, 2.693], [10.457, 1.733, 4.343], [8.226, 3.727, 11.247], [5.354, 7.698, 13.125], [10.485, 12.648, 10.591], [1.143, 12.858, 13.46], [1.293, 2.519, 8.233], [10.565, 5.22, 14.287], [12.846, 6.525, 2.631], [2.856, 0.694, 3.985], [7.864, 2.619, 1.245], [4.285, 12.923, 10.403], [6.533, 5.424, 14.496], [14.095, 8.065, 13.855], [5.638, 1.54, 8.342], [2.544, 12.84, 2.648], [2.349, 4.705, 4.266], [10.83, 1.495, 8.427], [9.542, 7.876, 9.86], [12.676, 11.719, 8.932], [10.133, 10.149, 12.097], [8.886, 5.897, 7.765]], "Te": [[0.69, 6.858, 1.586], [3.675, 1.243, 1.215], [2.997, 0.611, 11.947], [6.105, 10.811, 4.176], [7.172, 4.673, 4.971], [11.618, 13.525, 7.003], [4.437, 7.721, 6.595], [12.888, 5.387, 12.68], [13.654, 6.122, 8.986], [1.659, 4.676, 12.279], [3.842, 11.933, 13.743], [13.05, 9.422, 11.442], [0.466, 2.713, 3.412], [14.488, 10.841, 0.172], [12.27, 3.958, 1.546], [14.466, 1.517, 14.382], [13.914, 13.94, 3.741], [3.693, 3.127, 6.125], [7.85, 0.917, 10.062], [14.102, 9.699, 3.858], [11.117, 9.652, 7.764], [11.014, 6.096, 5.926], [6.739, 13.104, 0.712], [4.72, 13.791, 7.728], [5.626, 3.144, 13.114], [4.374, 5.237, 1.563], [5.495, 9.095, 0.835], [8.574, 6.564, 12.277], [12.826, 2.645, 6.616], [0.655, 9.667, 7.652], [7.154, 10.332, 12.464], [7.961, 11.681, 8.821], [10.546, 4.221, 9.495], [11.128, 0.039, 1.348], [10.05, 2.597, 13.055], [12.521, 13.822, 12.395], [11.673, 8.144, 0.583], [10.341, 11.243, 14.751], [2.47, 7.883, 13.062], [0.268, 5.921, 5.785], [8.9, 7.769, 2.394], [0.956, 11.637, 10.939], [8.763, 1.587, 6.526], [7.824, 8.565, 6.127], [14.082, 1.714, 10.166], [1.301, 14.651, 7.106], [9.721, 11.9, 3.925], [2.499, 11.775, 5.253], [5.06, 6.03, 9.96], [4.295, 10.081, 9.624], [5.779, 0.079, 4.43]]}}, "structure_relaxed_by_dft": {"cubic_cell_side_angstrom": 14.971, "positions_angstrom": {"Ge": [[4.516, 7.457, 2.93], [13.045, 8.019, 6.943], [6.988, 9.216, 9.819], [1.078, 8.432, 5.433], [11.909, 12.36, 2.15], [3.696, 2.095, 10.014], [2.491, 10.451, 11.988], [1.286, 9.722, 2.134], [6.753, 7.131, 4.173], [3.348, 9.216, 4.553], [14.652, 11.953, 5.421], [4.289, 4.108, 11.342], [7.717, 10.863, 1.835], [5.272, 13.143, 2.851], [1.064, 2.099, 12.361], [14.003, 0.148, 6.196], [11.966, 6.931, 11.068]], "Sb": [[10.117, 8.925, 4.398], [2.798, 5.985, 8.269], [1.133, 8.029, 9.687], [5.812, 3.073, 2.912], [10.048, 14.255, 13.84], [6.894, 12.983, 11.276], [1.676, 3.249, 0.826], [9.653, 4.268, 3.351], [8.616, 0.284, 2.714], [10.489, 1.678, 4.453], [8.847, 3.777, 11.388], [5.211, 7.752, 13.439], [10.478, 12.647, 10.664], [1.33, 13.08, 14.083], [1.46, 2.558, 8.462], [11.072, 5.14, 14.561], [13.16, 6.505, 2.775], [3.108, 0.967, 4.039], [8.172, 2.779, 1.245], [4.105, 13.0, 10.326], [7.002, 5.727, 14.51], [14.179, 8.215, 14.179], [5.782, 1.408, 8.478], [2.593, 13.392, 2.706], [2.502, 4.954, 4.361], [11.191, 1.469, 8.52], [9.702, 8.223, 9.675], [12.759, 11.661, 9.176], [10.275, 10.161, 12.248], [8.995, 6.083, 7.813]], "Te": [[0.754, 6.992, 1.502], [3.81, 1.32, 1.171], [3.296, 0.672, 12.179], [6.038, 11.017, 4.118], [7.247, 4.636, 5.04], [12.022, 13.665, 7.206], [4.354, 7.784, 6.67], [13.48, 5.493, 13.134], [13.798, 6.388, 9.086], [1.888, 4.629, 12.372], [3.871, 11.865, 13.729], [12.999, 9.436, 11.649], [0.65, 2.862, 3.471], [14.653, 11.095, 0.402], [12.52, 3.89, 1.762], [14.732, 1.559, 14.552], [14.002, 14.051, 3.732], [3.864, 3.472, 6.274], [7.633, 0.617, 10.483], [14.154, 9.71, 3.903], [11.094, 9.872, 7.666], [11.085, 6.179, 5.955], [6.697, 13.277, 0.681], [4.855, 13.874, 7.705], [6.024, 3.385, 13.229], [4.563, 5.273, 1.371], [5.125, 9.148, 0.965], [9.057, 6.43, 12.35], [13.059, 2.562, 6.678], [0.497, 9.834, 7.608], [6.939, 9.822, 12.507], [7.899, 11.659, 8.993], [10.887, 4.334, 9.405], [11.286, 14.964, 1.308], [10.792, 2.624, 13.111], [12.422, 14.08, 12.367], [11.717, 8.156, 1.026], [10.175, 11.513, 14.77], [1.97, 8.107, 13.054], [0.381, 5.925, 6.029], [8.595, 7.695, 2.329], [0.603, 12.223, 11.466], [8.966, 1.402, 6.759], [7.829, 8.602, 6.16], [14.482, 1.615, 10.37], [1.542, 14.95, 7.035], [9.702, 11.89, 3.704], [2.414, 11.978, 5.182], [5.168, 6.14, 10.015], [3.894, 10.202, 9.746], [6.048, 0.196, 4.454]]}}, "run_times": ["melt and quench on a learned NEP in LAMMPS, and an anneal on PET-MAD-S 1.6, 6 runs (98 to 102 atoms): 1,087 to 1,625 s each on 4 vCPUs (AMD EPYC).", "r²SCAN+rVV10 relaxation in VASP, 5 runs (98 to 102 atoms): 981 to 1,719 s each on 16 vCPUs (AMD EPYC, Intel Xeon).", "r²SCAN response to a field in VASP, with no result, 2 runs: 157 to 15,580 s each on 16 vCPUs (AMD EPYC).", "r²SCAN+rVV10 elastic constants in VASP, 5 runs (98 to 102 atoms): 991 to 1,550 s each on 16 vCPUs (AMD EPYC).", "HSE06 levels in VASP, 3 runs (98 to 102 atoms): 234 to 263 s each on 16 vCPUs (AMD EPYC, Intel Xeon).", "r²SCAN optical spectrum in VASP, 3 runs (98 to 102 atoms): 743 to 1,152 s each on 16 vCPUs (AMD EPYC).", "r²SCAN response to a field in VASP (102 atoms): 10,440 s on 16 vCPUs (AMD EPYC).", "r²SCAN+rVV10 force constants in VASP (102 atoms): 708 s on 16 vCPUs (AMD EPYC)."]}